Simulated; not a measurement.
{"formula": "Mg3Co2O7", "space_group": "Cmc2_1", "property": "orbital make-up of the electronic states", "method": {"name": "r²SCAN+U (U = 2.3 eV on Co), with Löwdin's projections of the states", "program": "our DFT code", "known_error": "In our tests on eleven compounds of Cr to Ni, VASP's U, which acts on other orbitals than our DFT code's, gave the d states 1 to 9 points more of the valence edge, in one made the lowest empty state another band's, and moved the d states' centre up by up to 0.4 eV and the anion's p down by up to 0.6 in the five where those were compared, while another choice of orbitals often changes a share by 10 to 60% of itself."}, "notes": ["Our DFT code projects the states on free atoms' orbitals, made orthogonal by Löwdin's method, and our own script averages over energy, so counts and shares are approximate.", "A shell's centre is the mean energy of the middle 80% of its filled states, over all its element's atoms, and its marks are the means around their 10% and 90% points. Its count includes its share of the bonds, so a formally empty shell has one too.", "What a shell has below the lowest energy that is counted, as in the 2s bands of N, O and F, is left out, so its count can be short.", "Energies are from the valence-band top, and states are counted down to −12 eV. A shell may have gaps between its marks, so its centre is a mean and needn't be a level. Weight in a distant band can pull a mark far out, and the centre too.", "The U lowers the filled states of the shell that it acts on and raises the empty ones, so these figures depend on its size.", "The shares of the highest filled and the lowest empty state are means over any states that are degenerate with them. Those within 0.3 eV can differ, since a flatter band nearby can outweigh that state.", "The rest of the states lies in shells that aren't named, such as most elements' outer s, or in no orbital, as between the atoms. Most metals' empty p shells aren't projected on, so their neighbours' counts and shares take in part of that weight.", "The remaining notes are on the crystal's structure and ground state.", "In our tests on oxides, the gap in r²SCAN with a U missed measured ones by 0.5 eV on average, and was about as often too wide as too narrow.", "r²SCAN+U can choose the wrong magnetic order, or give one to a crystal that really has none."], "caution": "The crystal's structure or ground state is in some doubt; see the notes after the results.", "structure": {"cell": {"a": 17.242, "b": 4.915, "c": 5.189}, "sites": [["Mg", "4a", 0, 0.228, 0], ["Mg", "8b", 0.192, 0.2446, 0.1552], ["Co", "8b", 0.1022, 0.2508, 0.5742], ["O", "4a", 0, 0.3818, 0.6287], ["O", "8b", 0.076, 0.0601, 0.2602], ["O", "8b", 0.1331, 0.4447, 0.8756], ["O", "8b", 0.2031, 0.1366, 0.5321]], "relaxed_in": "r²SCAN+U (U = 2.3 eV on Co)", "starting_structure": "a calculated one from the Materials Project"}, "values": {"filled_shells": {"Co 3d": {"electrons_per_atom": 6.9, "centre_eV": -3.51, "lower_mark_eV": -5.7, "upper_mark_eV": -0.8}, "O 2p": {"electrons_per_atom": 5.1, "centre_eV": -2.52, "lower_mark_eV": -5.3, "upper_mark_eV": -0.5}}, "shares_within_0.3_eV_of_the_valence_band_top_percent": {"O 2p": 80, "Co 3d": 18, "the rest": 2}, "shares_within_0.3_eV_of_the_conduction_band_bottom_percent": {"Co 3d": 49, "O 2p": 45, "the rest": 6}, "shares_of_the_highest_filled_state_percent": {"O 2p": 79, "Co 3d": 19, "the rest": 1}, "shares_of_the_lowest_empty_state_percent": {"Co 3d": 51, "O 2p": 43, "the rest": 6}, "other_spins_edge_below_the_valence_band_top_eV": 0.1, "other_spins_edge_above_the_conduction_band_bottom_eV": 0.82, "top_and_bottom_have_opposite_spins": true}, "ground_state": {"method": "r²SCAN+U", "program": "our DFT code", "energy_above_hull_meV_per_atom": 137, "magnetic_order": "ferromagnetic", "kind_of_order_is_decided_in_this_method": false}, "notes_on_the_results": {"notes": ["The remaining notes are on the crystal's structure and ground state.", "The crystal's relaxation began in space group Cc with 24 atoms in the primitive cell, and ended within 0.03 Å of the higher symmetry of space group Cmc2_1.", "The magnetic order is undecided, since the lowest states are too close to rank with confidence.", "The electrons with a U may settle in several states, and this is the lowest that a search found in this cell."]}, "run_times": {"this_property": ["Our DFT code, r²SCAN+U single point with density of states (24 atoms, 6×6×6 k-mesh, 1,584-point k-mesh for the density of states, spin-polarised): 12 min on 16 vCPUs (AMD EPYC)."]}}